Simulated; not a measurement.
{"formula": "PdAl", "space_group": "Pm-3m", "property": "relaxed structure and ground state", "method": {"name": "MS2", "program": "VASP 6.6.1", "in_general": "The crystal is relaxed with density functional theory in VASP, a plane-wave PAW code, using MS2, a meta-GGA functional, with spin. DFT starts from a learned potential's guess (PET-MAD or PET-OMat) where that lies near the starting structure, and from the starting structure too where the guess goes far. A few collinear magnetic orders are tried wherever a moment survives, and the relaxation keeps the starting symmetry unless such an order lowers it. All this is at 0 K, for perfectly ordered crystals, without zero-point energy, spin–orbit coupling, a Hubbard U or long-range dispersion forces. VASP gives the energies, forces and stresses, and our own optimiser moves the atoms and the cell, with the stress corrected for the finite cutoff. In our tests, runs on one structure settled in states up to 0.17 eV per atom apart, and volumes were up to 8% too small."}, "values": {"volume_Å3_per_atom": 14.12, "density_g_per_cm3": 7.85, "formation_energy_eV_per_atom": -0.904, "band_gap_eV": 0.0, "magnetic_order": "none"}, "structure": {"cell": {"a": 3.045}, "sites": [["Pd", "1a", 0, 0, 0], ["Al", "1b", 0.5, 0.5, 0.5]], "relaxed_in": "MS2", "starting_structure": "a calculated one from the Materials Project", "before_relaxation": {"space_group": "Pm-3m", "cell": {"a": 3.051}, "sites": [["Pd", "1a", 0, 0, 0], ["Al", "1b", 0.5, 0.5, 0.5]]}}, "notes_on_the_results": {"notes": ["Relaxed PdAl: space group Pm-3m, 2 atoms in the primitive cell, 14.12 Å³ per atom, 7.85 g/cm³", "Neighbours: Pd has 8 Al at 2.64 Å and 6 Pd at 3.04 Å. Al has 8 Pd at 2.64 Å and 6 Al at 3.04 Å.", "Formation energy: −0.904 eV per atom, from fcc Pd (space group Fm-3m, ferromagnetic in MS2, unlike the real metal) and fcc Al (space group Fm-3m).", "Magnetism: no moments. No lower state came from starting with parallel spins.", "Band gap (MS2): none, so it is a metal. The density of states at the Fermi level, averaged over about 0.1 eV, is 0.31 per eV per atom."]}, "run_times": {"this_calculation": ["VASP, MS2 single point, 3 runs (2 atoms, light settings): from 16 s (1,372 k-points) to 29 s (1,372 k-points, spin-polarised) on 4 vCPUs (AMD EPYC), summing to 70 s.", "The learned potential PET-OMat, finite-difference Hessian to precondition DFT's relaxation, 2 runs (2 atoms): 8 s each on 4 vCPUs.", "VASP, MS2 relaxation, 2 runs (2 atoms, 3 steps): 71 s (4,000 k-points) and 73 s (13×13×13 k-mesh) on 4 vCPUs (AMD EPYC).", "VASP, MS2 single point with band energies (2 atoms, 1,458 k-points, bands at 140 k-points): 45 s on 4 vCPUs (AMD EPYC).", "Together these used 18 vCPU-minutes."]}}